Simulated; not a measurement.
{"formula": "Y2MgIn3", "space_group": "Fmmm", "property": "Bader charges", "method": {"name": "r²SCAN, with Bader's analysis of the density", "program": "our DFT code", "known_error": "In our tests on over 100 crystals, our DFT code's and VASP's mean charges of an element differed by 0.01 e in the median, and by about 0.3 e at most, in perchlorates, where our DFT code's match a calculation with all the electrons."}, "notes": ["Sites are numbered by element in the order of the structure's list, and are given only where an element's atoms differ by 0.05 e or more.", "A Bader charge is not an oxidation state: in a salt it's usually smaller, and in an alloy it also counts how the atoms share the space.", "Our own script averages the atoms' charges, and gives any maximum of the density on a bond between two like atoms of a non-metal or metalloid to those atoms.", "Electrons between the atoms, as in an electride, count as an atom's unless the density has a maximum there."], "values": {"mean_charges_e": {"Y": 1.37, "Mg": 1.35, "In": -1.36}, "charges_of_unlike_sites_e": {"Y1": 1.35, "Y2": 1.4, "In1": -1.58, "In2": -1.26}, "mean_basin_volumes_Å3": {"Y": 19.1, "Mg": 8.5, "In": 34.5}}, "structure": {"cell": {"a": 7.17, "b": 9.848, "c": 17.036}, "sites": [["Y", "8f", 0.25, 0.25, 0.25], ["Y", "8g", 0.2479, 0, 0], ["Mg", "8i", 0, 0, 0.3326], ["In", "8i", 0, 0, 0.1681], ["In", "16m", 0, 0.2475, 0.4158]], "relaxed_in": "r²SCAN", "starting_structure": "a calculated one from the Alexandria database"}, "ground_state": {"method": "r²SCAN", "program": "our DFT code", "energy_above_hull_meV_per_atom": 35, "magnetic_order": "none"}, "run_times": {"this_property": ["Our DFT code, r²SCAN single point with Bader charges (12 atoms, 300 k-points): 16 s on 16 vCPUs (AMD EPYC)."]}}